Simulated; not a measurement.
{"formula": "Pd3Au8", "space_group": "C2/m", "property": "electric field gradients and quadrupole couplings", "method": {"name": "r²SCAN", "program": "our DFT code", "known_error": "These runs use's own PAW data, which differ from the ground state's."}, "notes": ["The gradients are for atoms at rest. Vzz is the tensor's principal value of largest size. A coupling is the size of eQVzz/h, for the isotope's tabulated quadrupole moment Q (Stone, IAEA, INDC(NDS)-0833, 2021). A site's number counts its element's sites in the structure's order.", "Spin–orbit coupling is left out, which can move the gradients at and beside Au. In our tests it moved some heavy elements' by next to nothing, and Bi's in Bi₂Se₃ by over half."], "caution": "Some of these results are doubtful; see the notes after them.", "structure": {"cell": {"a": 9.023, "b": 4.088, "c": 10.351, "beta": 105.21}, "sites": [["Pd", "2a", 0, 0, 0], ["Pd", "4i", 0.0924, 0, 0.6355], ["Au", "4i", 0.1801, 0, 0.2733], ["Au", "4i", 0.2734, 0, 0.9089], ["Au", "4i", 0.3654, 0, 0.5447], ["Au", "4i", 0.4532, 0, 0.1826]], "relaxed_in": "r²SCAN", "starting_structure": "a calculated one from the Alexandria database"}, "values": {"sites": {"Pd1": {"Vzz_1e21_V_per_m2": null}, "Pd2": {"Vzz_1e21_V_per_m2": -0.52, "asymmetry": 0.61, "isotope": "105Pd", "quadrupole_coupling_size_MHz": 8.22, "highest_NQR_line_MHz": 2.32}, "Au1": {"Vzz_1e21_V_per_m2": -1.34, "asymmetry": 0.22, "Vzz_axis": "at 44° to its shortest bond (to Au)", "isotope": "197Au", "quadrupole_coupling_size_MHz": 17.7, "highest_NQR_line_MHz": 8.92}, "Au2": {"Vzz_1e21_V_per_m2": -1.22, "asymmetry": 0.0, "Vzz_axis": "at 45° to its shortest bond (to Pd)", "isotope": "197Au", "quadrupole_coupling_size_MHz": 16.1, "highest_NQR_line_MHz": 8.07}, "Au3": {"Vzz_1e21_V_per_m2": -1.37, "asymmetry": 0.61, "Vzz_axis": "along its bonds to Au and Pd", "isotope": "197Au", "quadrupole_coupling_size_MHz": 18.1, "highest_NQR_line_MHz": 9.61}, "Au4": {"Vzz_1e21_V_per_m2": 2.58, "asymmetry": 0.16, "Vzz_axis": "at 51° to its shortest bond (to Au)", "isotope": "197Au", "quadrupole_coupling_size_MHz": 34.1, "highest_NQR_line_MHz": 17.1}}}, "ground_state": {"method": "r²SCAN", "program": "our DFT code", "energy_above_hull_meV_per_atom": 0, "magnetic_order": "none"}, "notes_on_the_results": {"notes": ["In 10²¹ V/m², Vzz comes out as −0.35 (asymmetry 0.61) at Pd1. That isn't given as a value, since it changes much with the k-points.", "At Au1, a coarser mesh of k-points changes the gradient by 15%.", "At Au2, a coarser mesh of k-points changes the gradient by 16%.", "At Au3, a coarser mesh of k-points changes the gradient by 16%.", "At Au4, a coarser mesh of k-points changes the gradient by 7%.", "By Löwdin's projections in our DFT code, Au1's d orbitals hold 9.76 electrons, and dxy + dx²−y² − (dxz + dyz)/2 − dz² is 0.00, with z along the axis of Vzz; Au3's d orbitals hold 9.76 electrons, and dxy + dx²−y² − (dxz + dyz)/2 − dz² is 0.00, with z along the axis of Vzz; Au4's d orbitals hold 9.76 electrons, and dxy + dx²−y² − (dxz + dyz)/2 − dz² is +0.01, with z along the axis of Vzz. These counts move charge from anions to cations, so they compare only between sites with like neighbours, and to about 0.03 electron. A positive imbalance makes Vzz more positive, but uneven p orbitals, which aren't counted, often outweigh it.", "The gradient at Pd2 is what is left of large parts that cancel. In our repeats of gradients over 0.3 × 10²¹ V/m² that passed our other checks, our DFT code's and VASP's sizes differed by over a quarter at 3 of 36 sites of Pd.", "The gradient at Au1, Au2, Au3 and Au4 is less sure than the known error says. Those of linear gold(I) were 11 to 38% too small, and those of square-planar gold(III) up to 1.9 mm/s off, most of all where the measured one is near zero.", "At Pd2, a coarser mesh of k-points may change the gradient by up to a quarter, or by 0.04 × 10²¹ V/m² where it is small."]}, "run_times": {"this_property": ["Our DFT code, r²SCAN single point with electric field gradients (11 atoms, 1,080 k-points): 29 s on 16 vCPUs (Intel Xeon).", "Our DFT code, r²SCAN single point with electric field gradients on a coarser k-mesh as a check (11 atoms, 540 k-points): 35 s on 4 vCPUs (Intel Xeon).", "Our DFT code, r²SCAN single point (11 atoms, 540 k-points): 59 s on 16 vCPUs (AMD EPYC).", "Together these used 26 vCPU-minutes."]}}